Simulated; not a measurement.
{"formula": "K2AgPuCl8", "space_group": "P-1", "property": "magnetic ground state among collinear orders", "method": {"name": "r²SCAN+U (U = 1 eV on Pu)", "program": "dft", "known_error": "Our tests don't give its error for the magnetic order of a compound of Np or Pu, and it can choose the wrong order, or give one to a crystal that really has none."}, "notes": ["The moments are spins alone, and a site's is that within a sphere whose radius is about 0.4 of its atom's shortest bond.", "A label such as Cl3 counts that element's sites, in the structure's order.", "The values with spin–orbit coupling rest on a further run, with no atom moved and the spins started along c. All the others leave it out. A small change in an actinide's spin doesn't show that the coupling matters little.", "The moments on plutonium are the spins alone, without the orbital moment, which opposes the spin and is usually as large or larger. The real moments on plutonium, and their order, may be quite different, or they may vanish."], "caution": "Some of these results are doubtful; see the notes after them.", "values": {"magnetic_order": "antiferromagnetic", "kind_of_order_is_decided_in_this_method": true, "net_moment_μB_per_formula_unit": 0.0, "site_moments_μB": {"Ag": [0.38, -0.38], "Pu": [3.84, -3.84], "Cl3": [0.12, -0.12], "Cl2": [0.13, -0.13]}, "with_spin_orbit": {"sizes_of_spin_moments_μB": {"Ag": 0.37, "Pu": 3.65}}, "without_it_on_the_same_k_points": {"sizes_of_spin_moments_μB": {"Ag": 0.38, "Pu": 3.84}}, "list_of_orders": [{"order": "the ground state's order (spins opposed in all of the Ag–Pu pairs at 4.53 Å, all of the Ag–Ag pairs at 6.21 Å and none at 6.79 Å)", "energy_meV_per_magnetic_atom": -5.6}, {"order": "spins opposed in all of the Ag–Pu pairs at 4.53 Å, none of the Ag–Ag pairs at 6.21 Å and all at 6.79 Å", "energy_meV_per_magnetic_atom": -4.5}, {"order": "spins opposed in all of the Ag–Pu pairs at 4.53 Å, all of the Ag–Ag pairs at 6.21 Å and all at 6.79 Å", "energy_meV_per_magnetic_atom": -1.1}, {"order": "Ag opposed to Pu (spins opposed in all of the Ag–Pu pairs at 4.53 Å, none of the Ag–Ag pairs at 6.21 Å and none at 6.79 Å)", "energy_meV_per_magnetic_atom": 0}]}, "structure": {"cell": {"a": 6.213, "b": 6.793, "c": 9.053, "alpha": 85.48, "beta": 89.25, "gamma": 83.52}, "sites": [["K", "2i", 0.3908, 0.5143, 0.751], ["Ag", "1a", 0, 0, 0], ["Pu", "1b", 0, 0, 0.5], ["Cl", "2i", 0.1137, 0.3025, 0.3404], ["Cl", "2i", 0.1736, 0.0944, 0.7533], ["Cl", "2i", 0.2625, 0.7158, 0.034], ["Cl", "2i", 0.3588, 0.7836, 0.4564]], "relaxed_in": "r²SCAN+U (U = 1 eV on Pu)", "starting_structure": "a calculated one from the Alexandria database"}, "ground_state": {"method": "r²SCAN+U", "program": "dft", "energy_above_hull_meV_per_atom": 53}, "notes_on_the_results": {"notes": ["By their coarse meshes of k-points, the list's energies can be several meV off.", "The crystal's relaxation began in space group P2/m with 12 atoms in the primitive cell, and didn't keep that symmetry.", "Spins are opposed in all of the Pu–Pu pairs at 6.21 Å and in none at 6.79 Å. The spins form alternating (100) layers, 6.2 Å apart.", "This is the lowest state found from 17 collinear starts. The list's distances and energies, per Pu, are from rougher runs with fewer k-points, on the structure relaxed from parallel spins. With the full k-points, and relaxed only where that promised a gain, this state lies 5.5 meV per Pu below the state that parallel spins led to. Relaxing this order promised next to no gain, so its structure is the one to which the parallel start relaxed. Some spins of a parallel start turned over by themselves, so there is no relaxed parallel state to compare with. The list leaves out further states, from +5.7 up.", "The electrons with a U may settle in several states, and this is the lowest that a search found in this cell. The orbitals with a U have less symmetry than the starting structure, and the atoms were free to follow. An order of f orbitals can distort a crystal far more here than it really does.", "The crystal has moments on Ag, which has no U, and in our tests on such compounds the gap in r²SCAN+U was typically a third of HSE06's."]}}